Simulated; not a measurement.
{"material": "amorphous Dy₀.₈Si₀.₂O₁.₆ on InP", "family": "amorphous insulators on silicon, germanium and other cubic channels", "design": {"channel": "InP", "host": "Dy", "guest": "Si", "share": 0.2, "nitrogen": 0}, "what": "one cell of amorphous Dy₀.₈Si₀.₂O₁.₆", "formula": "Dy32O64Si8", "method": "Quenched from the melt with the learned potential PET-MAD, which also gave the vibrations, and relaxed with its cell in r²SCAN (our DFT code). The gap with vibrations is from one snapshot, so its difference from the gap at rest is noisy. A gap is at Γ. It passes over one filled level for every 20 anions, and up to as many empty ones that are spread over fewer than ten atoms. The optical permittivity is from r²SCAN in VASP.", "check_against_measurements": {"summary": "This method failed its check, against internal photoemission from one group on 12 channels and photoemission from seven groups on silicon. Between channels, a change in the insulator's conduction edge over the channel's valence edge was 0.68 eV off (root mean square), where 0.5 was allowed and predicting no change gives 0.70. A change of insulator was 0.69 eV off for electrons, against 0.64, and 0.87 for holes, against 0.92. Without silica, both were about twice as far off as predicting no change. Against internal photoemission, the conduction edges of insulators other than silica lay 0.5 eV too low on silicon, on average, and 0.5 eV too high on germanium. Barriers for holes were 0.7 eV too high on average, and Al₂O₃'s and HfO₂'s on silicon 0.9 to 2.3 eV too high. Nine of the alloy channels weren't compared, SiGe among them. The channel's gap, which the barrier for electrons subtracts, is unchecked, as are the density, the permittivity and the bonds.", "properties": {}}, "known_limit": "Where our DFT code holds a lanthanide's 4f shell in the core, it uses pslibrary's PAW files with an added f projector. That projector was set by agreement with VASP, so a repeat in VASP isn't wholly independent.", "caveats": ["The learned potential treated Dy as Y. DFT has Dy with its 4f shell in the core, so the edges leave out any 4f levels.", "By our own rule, a cell is partly crystallised if its cations' strongest Bragg peak is over half a perfect crystal's. Glassy ones have 0.15 to 0.4 of it, and some lie between.", "The hybrid's gaps of these glasses can miss those of real films by about 2 eV either way. Silica's is 9.9 eV against a measured 8.9 (Afanas'ev and Stesmans, 2000)."], "quench_ps": 14.4, "partly_crystallised": false, "density_g_cm3": 7.158, "optical_permittivity_zz": 3.486, "gap_ev": {"r2scan": 3.804, "hse06": 4.826, "dielectric_dependent_pbe0": 5.887, "dielectric_dependent_pbe0_with_vibrations": 5.943}, "cations": {"Dy": {"anions_around": 6.281, "median_bond_angstrom": 2.289}, "Si": {"anions_around": 4.0, "median_bond_angstrom": 1.637}}, "largest_force_left_ev_angstrom": 0.036, "structure_from_learned_potential": {"lattice_angstrom": [[11.528, 0.0, 0.0], [0.0, 11.528, 0.0], [0.0, 0.0, 11.528]], "sites_fractional": [["O", 0.5319, 0.3076, 0.6628], ["Dy", 0.5069, 0.3521, 0.3185], ["Dy", 0.5052, 0.6175, 0.514], ["O", 0.6855, 0.7813, 0.7703], ["Dy", 0.3128, 0.8589, 0.3556], ["O", 0.9615, 0.5543, 0.6378], ["O", 0.0735, 0.574, 0.3051], ["Dy", 0.2456, 0.1612, 0.3883], ["O", 0.0488, 0.1753, 0.7148], ["O", 0.8661, 0.9316, 0.5945], ["Dy", 0.4742, 0.4421, 0.7869], ["O", 0.6572, 0.6025, 0.3825], ["O", 0.4624, 0.7604, 0.7298], ["O", 0.6702, 0.3697, 0.4256], ["Si", 0.0978, 0.535, 0.6689], ["Dy", 0.5716, 0.9922, 0.1488], ["O", 0.0429, 0.4138, 0.8937], ["O", 0.8204, 0.2651, 0.2273], ["Dy", 0.2699, 0.0815, 0.0232], ["O", 0.528, 0.7961, 0.9412], ["O", 0.6476, 0.0913, 0.5335], ["Dy", 0.785, 0.8259, 0.9673], ["O", 0.0318, 0.947, 0.7525], ["Si", 0.9115, 0.3711, 0.9137], ["O", 0.7507, 0.164, 0.7554], ["O", 0.8285, 0.6359, 0.9338], ["O", 0.8614, 0.4332, 0.0376], ["O", 0.0884, 0.0929, 0.4832], ["O", 0.6871, 0.5884, 0.1064], ["O", 0.4737, 0.058, 0.9989], ["Dy", 0.8038, 0.6053, 0.7484], ["Dy", 0.2027, 0.5218, 0.9481], ["Dy", 0.3553, 0.7485, 0.0737], ["O", 0.4096, 0.4876, 0.421], ["O", 0.2735, 0.2114, 0.6244], ["O", 0.3758, 0.742, 0.4872], ["O", 0.2773, 0.8957, 0.9864], ["Dy", 0.9868, 0.9412, 0.41], ["O", 0.0447, 0.2522, 0.1828], ["Dy", 0.1882, 0.2676, 0.8093], ["Si", 0.6943, 0.2356, 0.1706], ["O", 0.2729, 0.7009, 0.2403], ["O", 0.3842, 0.5839, 0.9806], ["O", 0.2642, 0.1988, 0.1984], ["O", 0.5514, 0.3378, 0.9255], ["Dy", 0.606, 0.1631, 0.8956], ["Dy", 0.2636, 0.5219, 0.2946], ["O", 0.5968, 0.5882, 0.8308], ["Si", 0.5638, 0.7261, 0.8215], ["Dy", 0.0644, 0.7399, 0.1885], ["Dy", 0.4663, 0.1397, 0.5823], ["O", 0.6167, 0.1581, 0.2661], ["Dy", 0.7013, 0.9812, 0.6897], ["Dy", 0.9285, 0.1142, 0.1228], ["O", 0.7107, 0.1414, 0.0664], ["Dy", 0.2853, 0.7105, 0.6554], ["O", 0.9182, 0.7606, 0.7559], ["O", 0.3011, 0.4096, 0.828], ["Dy", 0.7262, 0.3151, 0.6509], ["Si", 0.8144, 0.566, 0.0513], ["O", 0.8248, 0.408, 0.8062], ["O", 0.1649, 0.43, 0.1472], ["O", 0.2756, 0.0917, 0.8337], ["O", 0.8587, 0.264, 0.5266], ["Dy", 0.9969, 0.6383, 0.4623], ["Dy", 0.0404, 0.2665, 0.5515], ["O", 0.3976, 0.5441, 0.6449], ["O", 0.428, 0.8938, 0.2103], ["Dy", 0.7635, 0.1619, 0.4014], ["O", 0.9124, 0.7682, 0.3447], ["O", 0.0607, 0.0428, 0.9909], ["Dy", 0.5302, 0.4806, 0.0522], ["Dy", 0.0998, 0.8552, 0.9194], ["Si", 0.9637, 0.8564, 0.6664], ["Dy", 0.9257, 0.0962, 0.831], ["Dy", 0.1887, 0.0335, 0.6534], ["Dy", 0.3067, 0.3908, 0.5568], ["O", 0.1733, 0.3412, 0.4194], ["O", 0.3263, 0.0127, 0.4887], ["O", 0.9565, 0.8345, 0.0483], ["O", 0.8987, 0.61, 0.1569], ["Dy", 0.4046, 0.9312, 0.8381], ["O", 0.1294, 0.3984, 0.6638], ["O", 0.715, 0.523, 0.5846], ["Dy", 0.7575, 0.7121, 0.254], ["O", 0.8782, 0.0469, 0.3], ["O", 0.1615, 0.696, 0.0246], ["O", 0.7019, 0.8542, 0.1437], ["O", 0.1535, 0.6113, 0.7736], ["Dy", 0.9638, 0.4301, 0.231], ["O", 0.2011, 0.2618, 0.0006], ["O", 0.4074, 0.2464, 0.4333], ["O", 0.411, 0.4531, 0.1925], ["O", 0.9081, 0.2365, 0.9547], ["Si", 0.1733, 0.2889, 0.1342], ["O", 0.5283, 0.0432, 0.7474], ["O", 0.7773, 0.9821, 0.8753], ["Si", 0.7315, 0.4954, 0.4443], ["O", 0.1665, 0.5829, 0.5499], ["O", 0.0507, 0.8109, 0.5623], ["O", 0.8624, 0.5038, 0.3919], ["O", 0.6222, 0.3516, 0.1579], ["O", 0.252, 0.873, 0.7386], ["O", 0.131, 0.8932, 0.2979]]}, "structure_after_r2scan": {"lattice_angstrom": [[11.077, 0.067, -0.252], [0.067, 11.594, -0.19], [-0.252, -0.19, 11.658]], "sites_fractional": [["O", 0.5234, 0.3162, 0.6321], ["Dy", 0.4785, 0.3354, 0.2968], ["Dy", 0.507, 0.6086, 0.5193], ["O", 0.7067, 0.7753, 0.7528], ["Dy", 0.3044, 0.8727, 0.3574], ["O", 0.9673, 0.5477, 0.6408], ["O", 0.0748, 0.5832, 0.3112], ["Dy", 0.2147, 0.1621, 0.3737], ["O", 0.0544, 0.1864, 0.7327], ["O", 0.8739, 0.9097, 0.599], ["Dy", 0.481, 0.4374, 0.7723], ["O", 0.657, 0.6002, 0.3867], ["O", 0.4825, 0.747, 0.6812], ["O", 0.659, 0.3672, 0.3959], ["Si", 0.1113, 0.5334, 0.6691], ["Dy", 0.5613, 0.0027, 0.1604], ["O", 0.0624, 0.4105, 0.9049], ["O", 0.8225, 0.2739, 0.2254], ["Dy", 0.2681, 0.0678, 0.0267], ["O", 0.5427, 0.7992, 0.9029], ["O", 0.6469, 0.072, 0.5223], ["Dy", 0.7527, 0.828, 0.9732], ["O", 0.0488, 0.9478, 0.7561], ["Si", 0.9254, 0.3715, 0.9233], ["O", 0.7654, 0.1499, 0.7488], ["O", 0.8285, 0.643, 0.942], ["O", 0.876, 0.4397, 0.0421], ["O", 0.0683, 0.1005, 0.4973], ["O", 0.675, 0.5772, 0.0954], ["O", 0.4817, 0.0498, 0.9975], ["Dy", 0.8177, 0.6037, 0.753], ["Dy", 0.2067, 0.5408, 0.9473], ["Dy", 0.3437, 0.7691, 0.0764], ["O", 0.4078, 0.4776, 0.4144], ["O", 0.2881, 0.2161, 0.6452], ["O", 0.3617, 0.7234, 0.4605], ["O", 0.2652, 0.888, 0.9585], ["Dy", 0.9677, 0.9442, 0.422], ["O", 0.0686, 0.23, 0.2036], ["Dy", 0.2118, 0.2736, 0.8248], ["Si", 0.6926, 0.234, 0.1694], ["O", 0.2613, 0.724, 0.2335], ["O", 0.3865, 0.6152, 0.9871], ["O", 0.3017, 0.2261, 0.2075], ["O", 0.6089, 0.3259, 0.867], ["Dy", 0.6311, 0.1453, 0.8986], ["Dy", 0.2721, 0.5524, 0.2952], ["O", 0.6059, 0.586, 0.8046], ["Si", 0.5764, 0.7232, 0.7876], ["Dy", 0.0478, 0.7481, 0.2], ["Dy", 0.4627, 0.1379, 0.5726], ["O", 0.6102, 0.1669, 0.2647], ["Dy", 0.7059, 0.9758, 0.6817], ["Dy", 0.9281, 0.1045, 0.1357], ["O", 0.7214, 0.1251, 0.0804], ["Dy", 0.2809, 0.7183, 0.6337], ["O", 0.9487, 0.7575, 0.771], ["O", 0.3464, 0.405, 0.8943], ["Dy", 0.7201, 0.3181, 0.6856], ["Si", 0.812, 0.5673, 0.0527], ["O", 0.8428, 0.4157, 0.8134], ["O", 0.1593, 0.4266, 0.1598], ["O", 0.278, 0.0923, 0.8441], ["O", 0.8395, 0.2772, 0.5455], ["Dy", 0.9893, 0.6341, 0.465], ["Dy", 0.0284, 0.2753, 0.5721], ["O", 0.3883, 0.5375, 0.641], ["O", 0.3883, 0.9343, 0.2004], ["Dy", 0.7512, 0.1762, 0.4107], ["O", 0.8996, 0.769, 0.352], ["O", 0.0567, 0.0322, 0.0024], ["Dy", 0.5078, 0.4723, 0.0356], ["Dy", 0.067, 0.846, 0.9316], ["Si", 0.983, 0.8474, 0.6744], ["Dy", 0.94, 0.095, 0.8416], ["Dy", 0.191, 0.0479, 0.6532], ["Dy", 0.308, 0.3825, 0.5434], ["O", 0.1432, 0.3304, 0.4307], ["O", 0.3128, 0.0245, 0.4798], ["O", 0.9306, 0.845, 0.0688], ["O", 0.8889, 0.6141, 0.1676], ["Dy", 0.4096, 0.9383, 0.8312], ["O", 0.1523, 0.4004, 0.6803], ["O", 0.7122, 0.5107, 0.5809], ["Dy", 0.7382, 0.7049, 0.255], ["O", 0.8657, 0.0535, 0.3089], ["O", 0.144, 0.7024, 0.0328], ["O", 0.6644, 0.8433, 0.1471], ["O", 0.1722, 0.6151, 0.7717], ["Dy", 0.9714, 0.4244, 0.2409], ["O", 0.1944, 0.2445, 0.0115], ["O", 0.3876, 0.2412, 0.4282], ["O", 0.4063, 0.4713, 0.1836], ["O", 0.9104, 0.2392, 0.9612], ["Si", 0.1854, 0.2885, 0.142], ["O", 0.534, 0.0483, 0.7442], ["O", 0.7759, 0.982, 0.8806], ["Si", 0.7281, 0.4834, 0.4415], ["O", 0.1658, 0.571, 0.5461], ["O", 0.0695, 0.7966, 0.5725], ["O", 0.8659, 0.4905, 0.3962], ["O", 0.598, 0.328, 0.1257], ["O", 0.2868, 0.8923, 0.6935], ["O", 0.1146, 0.9079, 0.308]]}, "run_times": ["r²SCAN and HSE06 on the channel's crystal in our DFT code (8 atoms): 28 s on 16 vCPUs (AMD EPYC).", "melt, quench and vibrations of the glass with PET-MAD, 6 runs (104 atoms): 2,718 to 3,386 s each on 4 vCPUs (AMD EPYC).", "r²SCAN relaxation of the glass in our DFT code, 6 runs (104 atoms): 102 to 587 s each on 16 vCPUs (AMD EPYC, Intel Xeon).", "levels of the glass in our DFT code, once with HSE06 and twice with dielectric-dependent PBE0, 6 runs (104 atoms): 257 to 673 s each on 16 vCPUs (AMD EPYC, Intel Xeon).", "melt and quench of the insulator on the channel with PET-MAD, 10 runs (243 atoms): 909 to 1,371 s each on 16 vCPUs (AMD EPYC, Intel Xeon).", "r²SCAN relaxation of the stack in our DFT code, 10 runs (243 atoms): 251 to 944 s each on 16 vCPUs (AMD EPYC, Intel Xeon)."]}